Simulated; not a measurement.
{"formula": "AlW4S8", "space_group": "F-43m", "property": "relaxed structure and formation energy", "method": {"name": "r²SCAN", "program": "our DFT code", "known_error": "On compounds other than oxides and halides in our tests, it missed measured formation enthalpies by 0.06 eV per atom and volumes by 1.6% on average. Its competing phases and elements may have used any of our builds. Put on one zero, their energies agreed within 0.13 meV per atom in nine of ten, but about one magnetic run in fifty ended in another state."}, "notes": ["A learned potential took the relaxation's first steps, and DFT finished it. No distortion of lower symmetry was looked for, except any that an order of spins or orbitals brings, so the crystal may be unstable against one.", "The values with spin–orbit coupling rest on a further run, with no atom moved and the spins started along c. All the others leave it out. In our tests on six compounds, our DFT code and VASP differed by 0.01 eV per atom on average in the coupling's effect on the formation energy.", "The hull is built from a list of measured and predicted phases of these elements, in the same method. Most of those were relaxed by a learned potential and then loosely by DFT, which in a few left the potential's cell as it was.", "In our tests the cohesive energies of 22 transition metals missed by 0.4 eV per atom on average, and a compound carries its elements' errors in proportion.", "The states at the Fermi level are averaged over about 0.1 eV.", "A label such as S1 counts that element's sites, in the structure's order.", "The formation energy is relative to fcc Al, bcc W and orthorhombic S₈.", "Our list of phases has no other structure of this formula, so none was compared."], "caution": "Some of these results are doubtful; see the notes after them.", "structure": {"cell": {"a": 9.76}, "sites": [["Al", "4a", 0, 0, 0], ["W", "16e", 0.3982, 0.3982, 0.3982], ["S", "16e", 0.1345, 0.1345, 0.1345], ["S", "16e", 0.6344, 0.6344, 0.6344]], "relaxed_in": "r²SCAN", "before_relaxation": {"source": "a guess, made by putting other elements into a known structure and scaling its cell", "space_group": "F-43m", "cell": {"a": 9.752}, "sites": [["Al", "4a", 0, 0, 0], ["W", "16e", 0.3972, 0.3972, 0.3972], ["S", "16e", 0.1337, 0.1337, 0.1337], ["S", "16e", 0.6345, 0.6345, 0.6345]]}}, "values": {"formation_energy_eV_per_atom": -0.847, "energy_above_hull_meV_per_atom": 72, "cohesive_energy_eV_per_atom": 5.39, "band_gap_eV": 0.0, "states_at_fermi_level_per_eV_per_atom": 0.61, "unenhanced_sommerfeld_coefficient_mJ_per_K2_per_mol_of_atoms": 1.43, "density_g_per_cm3": 7.28, "volume_Å3_per_atom": 17.88, "magnetic_order": "ferromagnetic", "kind_of_order_is_decided_in_this_method": true, "net_moment_μB_per_formula_unit": 1.0, "formation_energy_with_spin_orbit_eV_per_atom": -0.837, "band_gap_with_spin_orbit_eV": 0.0, "states_at_fermi_level_with_spin_orbit_per_eV_per_atom": 0.56, "dimensions_of_bonding": 3, "is_polar": false, "nearest_neighbours_Å": {"Al–S": 2.27, "W–S": 2.35}, "neighbours": {"Al": "4 S at 2.27 Å [AlS₄ tetrahedron]", "W": "6 S (3 at 2.35 and 3 at 2.61 Å) and 3 W at 2.81 Å [WS₆ octahedron, uneven bonds, angles 75 to 104°]", "S1": "1 Al at 2.27 Å and 3 W at 2.61 Å", "S2": "3 W at 2.35 Å"}, "lowest_mixture_of_other_formulas": [{"formula": "WS2", "space_group": "P6_3/mmc", "share_of_atoms": 0.75, "formation_energy_eV_per_atom": -0.907, "structure_is_from": "the Materials Project"}, {"formula": "Al2S3", "space_group": "I4_1/amd", "share_of_atoms": 0.192, "formation_energy_eV_per_atom": -1.244, "structure_is_from": "the Materials Project"}, {"formula": "W", "share_of_atoms": 0.058}], "energy_above_that_mixture_meV_per_atom": 72}, "notes_on_the_results": {"notes": ["Through its 4 S, Al shares corners with 12 W. Through its 6 S, W shares edges with 6 W, and corners with 3 Al.", "DFT often gives a metal weak moments that the real one lacks, so this one's may not be real.", "Its Fermi level lies about 0.1 eV below a gap of about 1.4 eV, with 1 hole between them for every 13 atoms."]}, "run_times": {"relaxation_and_ground_state": ["The learned potential PET-MAD, first guess at the structure, which DFT may not use (13 atoms): 9 s on 4 vCPUs (Intel Xeon).", "Our DFT code, r²SCAN single point, 8 runs (13 atoms): from 6 s (5×5×5 k-mesh, light settings) to 25 s (5×5×5 k-mesh, spin-polarised, light settings) on 4 vCPUs (AMD EPYC), summing to 1.8 min.", "Our DFT code, r²SCAN single point, 3 runs (26 atoms, 108 k-points, spin-polarised, light settings): 14 to 17 s each on 16 vCPUs (AMD EPYC), summing to 47 s.", "Our DFT code, r²SCAN relaxation (13 atoms, 6×6×6 k-mesh, spin-polarised, 6 steps): 10 s on 16 vCPUs (AMD EPYC).", "Our DFT code, r²SCAN single point with band energies (13 atoms, 7×7×7 k-mesh, bands at 45 k-points, spin-polarised): 13 s on 16 vCPUs (AMD EPYC).", "Our DFT code, r²SCAN single point with band energies (13 atoms, 7×7×7 k-mesh, bands at 4 k-points, spin-polarised): 23 s on 4 vCPUs (AMD EPYC).", "Our DFT code, r²SCAN single point with density of states (13 atoms, 5×5×5 k-mesh, 10×10×10 k-mesh for the density of states, spin-polarised): 10 s on 16 vCPUs (AMD EPYC).", "Our DFT code, r²SCAN+SOC single point with density of states, 2 runs (13 atoms, 5×5×5 k-mesh, 10×10×10 k-mesh for the density of states): 44 s each on 16 vCPUs (AMD EPYC).", "Our DFT code, r²SCAN+SOC single point with density of states (13 atoms, 5×5×5 k-mesh, 10×10×10 k-mesh for the density of states): 4.3 min on 16 vCPUs (AMD EPYC).", "Together these used 2.0 vCPU-hours."]}}